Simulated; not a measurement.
{"formula": "RbTmP4O12", "space_group": "P2_1/c", "property": "point defect", "of": {"defect": "N on O's site", "site": ["O", "4e", 0.269, 0.0469, 0.5967]}, "method": {"name": "HSE06 supercell at one k-point, with the atoms held where r²SCAN left them after a search in PBEsol, and corrected for its size", "program": "VASP 6.6.1, with our DFT code for the band gap and the permittivities, and pydefect 0.10.1 for the correction"}, "notes": ["Only the nearest neighbours are listed, so longer bonds may be left out.", "The remaining notes are on the crystal's structure and ground state.", "Tm is calculated as trivalent, with its 4f electrons held in the core, so their moment and levels are left out. Its PAW file is pslibrary's, regenerated with an added f projector that was set by agreement with VASP.", "Tm's empty 4f level may really lie below the conduction band, and narrow the gap.", "The gap in r²SCAN is usually too narrow, unless a real 4f level lies inside it."], "caution": "Some of these results are doubtful; see the notes after them.", "values": {"host_band_gap_eV": 7.58, "stable_charges": [0, -1], "further_charges_may_be_stable": true, "transition_levels": [{"charges": "0/-1", "above_valence_band_eV": 2.49, "below_conduction_band_eV": 5.09}]}, "structure": {"cell": {"a": 10.199, "b": 8.793, "c": 12.685, "beta": 124.13}, "sites": [["Rb", "4e", 0.2331, 0.0629, 0.0428], ["Tm", "4e", 0.3158, 0.7278, 0.8176], ["P", "4e", 0.0248, 0.0241, 0.2802], ["P", "4e", 0.1985, 0.6128, 0.0247], ["P", "4e", 0.3272, 0.1708, 0.3685], ["P", "4e", 0.3906, 0.0919, 0.7424], ["O", "4e", 0.0364, 0.5508, 0.9011], ["O", "4e", 0.0737, 0.5868, 0.7191], ["O", "4e", 0.1349, 0.5933, 0.3016], ["O", "4e", 0.1555, 0.1571, 0.3455], ["O", "4e", 0.1634, 0.7146, 0.0997], ["O", "4e", 0.269, 0.0469, 0.5967], ["O", "4e", 0.2807, 0.2102, 0.756], ["O", "4e", 0.2973, 0.6727, 0.9818], ["O", "4e", 0.3719, 0.0256, 0.3367], ["O", "4e", 0.4249, 0.5427, 0.325], ["O", "4e", 0.4317, 0.2437, 0.4949], ["O", "4e", 0.4745, 0.6773, 0.7429]], "relaxed_in": "r²SCAN", "starting_structure": "a calculated one from the Materials Project"}, "ground_state": {"method": "r²SCAN", "program": "our DFT code", "energy_above_hull_meV_per_atom": 0, "magnetic_order_without_4f_moments": "none"}, "notes_on_the_results": {"notes": ["Charges from +1 to −1 were calculated, in a supercell of 72 atoms whose images lie 8.8 Å apart. There, at one mean-value k-point, away from Γ, VASP relaxed ten defect structures with PBEsol, and then, with r²SCAN, the best at each charge that the defect held. A relaxation stops, often at its first step in the second functional, once it is predicted to gain under 4 meV more in the first or 8 meV in the second, and that gain is counted. One that runs out of steps may have up to 50 meV left. The size correction (after Kumagai and Oba) uses a static permittivity of 6.1 to 7.3 by axis. Of three sites it is on the one that is lowest at a charge of −1, by 1.40 and 1.57 eV in PBEsol. Its other charges were started only there, and on another site its levels may differ. Of the twelve sites that O has, only three were calculated.", "VASP then ran HSE06 on three of the defect's structures and on the perfect cell, with the atoms held. Those are the states that were stable in r²SCAN or might become so, and the hybrid hasn't tested any other charge. The valence-band top is the perfect cell's highest level, moved by r²SCAN's step from its k-point to the true top, and the gap of 7.6 eV is HSE06's by our DFT code. The 4f electrons of Tm are held in the core, so any band edge, level or trapping that they would bring is left out.", "The study in r²SCAN has these doubts. At a charge of +1, but for the move of the valence-band top to HSE06's, holes are bound hardly more deeply than in the perfect crystal, if at all, and may lie on the host. So that charge isn't counted. Whether a charge more positive than 0 is stable isn't known, since that turns on an energy that this method can't give. The hybrid ran only on its structures, so a level beside a charge of +1 isn't settled here either.", "As the Fermi level rises through the gap, the defect's charge goes from 0 to −1. (0/−1) lies 2.49 eV above the valence-band top and 5.09 eV below the conduction-band bottom. No positive state was found to be stable in the gap (though the crossing (+1/0) lies only 0.30 eV inside the valence band).", "Counting from the valence-band top, the study from r²SCAN's energies, in the same gap, has (+1/0) at 0.38 eV; (0/−1) at 2.62 eV. Not all of that study's levels are settled.", "At a charge of −1, it has 2 P at 1.57 Å, where O had 2 P at 1.60 Å. At a charge of 0, with one unpaired electron and 67% of the atoms' spin on one N, it has 2 P at 1.64 Å, where O had 2 P at 1.60 Å.", "At a charge of +1, HSE06 leaves a force of 1.4 eV/Å, net of any in the perfect cell, on an atom of a localised state that misses being stable by 0.30 eV, so that state might gain up to some tenths of an eV by relaxing.", "HSE06 often makes so wide a gap too narrow, by a few tenths of an eV or, in the widest, by over 2 eV, so levels may lie further from one edge or both than is given, and one just inside the true gap may be missed."], "on_the_method": {"known_error": "Only two deep acceptors' levels were checked, which were 0.06 and 0.13 eV deeper than measured."}}, "run_times": {"this_property": ["Our DFT code, r²SCAN single point (72 atoms, 18 k-points): 15 s on 16 vCPUs (AMD EPYC).", "Our DFT code, HSE06 single point with band energies (72 atoms, 8 k-points, bands at 1 k-point): 6.5 min on 32 vCPUs (Intel Xeon).", "Our DFT code, r²SCAN single point with band energies (72 atoms, 24 k-points, bands at 4 k-points): 28 s on 16 vCPUs (Intel Xeon).", "Our DFT code, r²SCAN DFPT Γ-point phonons, permittivity and Born charges with their ground state (72 atoms, 18 k-points): 2.2 h on 16 vCPUs (AMD EPYC).", "pydefect, finite-size charge corrections, 12 runs: 2 to 5 s each on 4 vCPUs, summing to 40 s.", "Its runs, timed or not, include those on the perfect crystal, and the semilocal search for the defect's structures."]}}